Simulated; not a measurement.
{"formula": "Ca2Ag3Ga", "space_group": "Cm", "property": "relaxed structure and formation energy", "method": {"name": "r²SCAN", "program": "dft", "known_error": "On alloys and other crystals with few anions or none in our tests, it missed measured formation enthalpies by 0.05 eV per atom and volumes by 1.5% on average. Its competing phases and elements may have used any of our builds. Put on one zero, their energies agreed within 0.13 meV per atom in nine of ten, but about one magnetic run in fifty ended in another state."}, "notes": ["A learned potential took the relaxation's first steps, and DFT finished it. No distortion of lower symmetry was looked for, except any that an order of spins or orbitals brings, so the crystal may be unstable against one.", "The hull is built from a list of measured and predicted phases of these elements, in the same method. Most of those were relaxed by a learned potential and then loosely by DFT, which in a few left the potential's cell as it was.", "In our tests the cohesive energies of 22 transition metals missed by 0.4 eV per atom on average, and a compound carries its elements' errors in proportion.", "The states at the Fermi level are averaged over about 0.1 eV.", "A label such as Ca1 counts that element's sites, in the structure's order.", "The formation energy is relative to fcc Ca, fcc Ag and α-Ga.", "Our list of phases has no other structure of this formula, so none was compared."], "structure": {"cell": {"a": 10.603, "b": 4.71, "c": 7.338, "beta": 132.61}, "sites": [["Ca", "2a", 0, 0, 0], ["Ca", "2a", 0.0983, 0, 0.6], ["Ag", "2a", 0.3743, 0, 0.5635], ["Ag", "2a", 0.398, 0, 0.1906], ["Ag", "2a", 0.7094, 0, 0.0256], ["Ga", "2a", 0.7227, 0, 0.4129]], "relaxed_in": "r²SCAN", "before_relaxation": {"source": "a calculated one from the Alexandria database", "space_group": "Cm", "cell": {"a": 10.782, "b": 4.705, "c": 7.38, "beta": 132.25}, "sites": [["Ca", "2a", 0, 0, 0], ["Ca", "2a", 0.0981, 0, 0.6025], ["Ag", "2a", 0.3752, 0, 0.5686], ["Ag", "2a", 0.401, 0, 0.1937], ["Ag", "2a", 0.7091, 0, 0.0238], ["Ga", "2a", 0.7215, 0, 0.4122]]}}, "values": {"formation_energy_eV_per_atom": -0.349, "energy_above_hull_meV_per_atom": 23, "cohesive_energy_eV_per_atom": 2.95, "band_gap_eV": 0.0, "states_at_fermi_level_per_eV_per_atom": 0.55, "unenhanced_sommerfeld_coefficient_mJ_per_K2_per_mol_of_atoms": 1.3, "density_g_per_cm3": 5.83, "volume_Å3_per_atom": 22.48, "magnetic_order": "none", "dimensions_of_bonding": 3, "is_polar": true, "nearest_neighbours_Å": {"Ag–Ga": 2.63, "Ca–Ag": 3.11}, "neighbours": {"Ca1": "9 Ag at 3.15 to 3.43 Å, 3 Ga (1 at 3.17 and 2 at 3.26 Å) and 2 Ca at 3.72 and 3.78 Å", "Ca2": "9 Ag at 3.11 to 3.42 Å, 3 Ga (1 at 3.22 and 2 at 3.41 Å) and 2 Ca at 3.72 and 3.78 Å", "Ag1": "2 Ga at 2.64 Å, 2 Ag at 2.79 and 2.91 Å and 6 Ca at 3.11 to 3.43 Å", "Ag2": "1 Ga at 2.63 Å, 3 Ag (2 at 2.78 and 1 at 2.91 Å) and 6 Ca at 3.20 to 3.43 Å", "Ag3": "1 Ga at 2.75 Å, 3 Ag (2 at 2.78 and 1 at 2.79 Å) and 6 Ca at 3.15 to 3.42 Å", "Ga": "4 Ag (1 at 2.63, 2 at 2.64 and 1 at 2.75 Å) and 6 Ca at 3.17 to 3.41 Å"}, "lowest_mixture_of_other_formulas": [{"formula": "CaAg2", "space_group": "Imma", "share_of_atoms": 0.5, "formation_energy_eV_per_atom": -0.28, "structure_is_from": "the Materials Project"}, {"formula": "CaAgGa", "space_group": "Imm2", "share_of_atoms": 0.5, "formation_energy_eV_per_atom": -0.464, "structure_is_by_analogy": true}], "energy_above_that_mixture_meV_per_atom": 23}, "notes_on_the_results": {"notes": ["The relaxed crystal is itself among the listed phases, one from Alexandria.", "No lower state came from starting with parallel spins."]}, "run_times": {"relaxation_and_ground_state": ["The learned potential PET-MAD, first guess at the structure, which DFT may not use (6 atoms): 10 s on 4 vCPUs (Intel Xeon).", "r²SCAN single point (6 atoms, 75 k-points, spin-polarised): 17 s on 4 vCPUs (AMD EPYC).", "r²SCAN relaxation (6 atoms, 288 k-points, 5 steps): 14 s on 16 vCPUs (AMD EPYC).", "r²SCAN single point, 4 runs (6 atoms): from 15 s (256 k-points, light settings) to 40 s (720 k-points) on 4 vCPUs (AMD EPYC), summing to 1.8 min.", "r²SCAN single point with band energies (6 atoms, 360 k-points, bands at 444 k-points): 20 s on 16 vCPUs (AMD EPYC).", "Together these used 18 vCPU-minutes."]}}